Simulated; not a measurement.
{"formula": "BaB6", "space_group": "Pm-3m", "property": "an insulator's gap by self-consistent GW, with excitons in the screening", "method": {"name": "QSGW with the vertex, starting from the crystal as relaxed in HSE06", "program": "VASP 6.6.1; our DFT code", "as_run": ["QSGW with the vertex, by VASP on top of our DFT code's G₀W₀, on the structure that HSE06 relaxed in our DFT code, without spin–orbit coupling or phonons. Starting from HSE06, the levels and orbitals are iterated in both G and the screening, first plainly and then with the attraction between electrons and holes in the screening."], "by_quantity": ["band gap, least direct gap: QSGW with the vertex"], "in_general": "Quasiparticle self-consistent GW, with a vertex that adds the attraction between electrons and holes to its screening, and so removes most of plain QSGW's excess. A like method missed measured gaps by 0.3 eV on average over 101 crystals (Großmann and colleagues, 2025). Spin–orbit coupling and phonons, which both narrow gaps, are left out. Our DFT code calculates the first step and VASP the further cycles. Our own scripts extrapolate the first step in plane waves and k-points, add the cycles' change, corrected for their coarse mesh, and interpolate onto denser bands.", "caveats": ["The vertex's step is from 32 k-points, with 13 filled bands and 24 empty ones. The numerical error is about ±0.11 eV, its largest part from the vertex's bands and cycles."]}, "notes": ["The attraction between electrons and holes makes the electrons screen more strongly, and that is what narrows the gap."], "structure": {"cell": {"a": 4.256}, "sites": [["Ba", "1a", 0, 0, 0], ["B", "6f", 0.206, 0.5, 0.5]], "relaxed_in": "HSE06", "starting_structure": "a measured one from the Crystallography Open Database"}, "values": {"band_gap_by_QSGW_with_the_vertex_in_eV": 0.71, "least_direct_gap_by_QSGW_with_the_vertex_in_eV": 0.71}, "notes_on_the_results": {"notes": ["QSGW with the vertex, by VASP on top of our DFT code's G₀W₀, on the structure that HSE06 relaxed in our DFT code, without spin–orbit coupling or phonons. Starting from HSE06, the levels and orbitals are iterated in both G and the screening, first plainly and then with the attraction between electrons and holes in the screening.", "Band gap by QSGW with the vertex: 0.71 eV, direct, at X.", "Between the two edge states HSE06 gives a gap of 0.40 eV, one step of GW from it gives 0.75, QSGW gives 0.84 and QSGW with the vertex gives 0.71."], "on_the_method": {"uncertainty_of_the_calculation": {"band gap": "0.11 eV"}}}, "run_times": {"this_calculation": ["Our DFT code, G₀W₀@HSE06 quasiparticle energies with their ground state, 3 runs (7 atoms, 189 bands, 100 eV screening cutoff): from 30 s (2×2×2 k-mesh) to 8.1 min (256 k-points) on 4 vCPUs (Intel Xeon), summing to 11 min.", "Our DFT code, G₀W₀@HSE06 quasiparticle energies with their ground state, 3 runs (7 atoms, 2×2×2 k-mesh): from 27 s (385 bands, 165 eV screening cutoff) to 4.2 min (748 bands, 260 eV screening cutoff) on 16 vCPUs, summing to 7.7 min.", "Our DFT code, HSE06 ground state for G₀W₀, with its SCF unconverged (7 atoms, 2×2×2 k-mesh): 9 s on 4 vCPUs (Intel Xeon).", "Our DFT code, HSE06 ground state for G₀W₀, with its SCF unconverged, 3 runs (7 atoms, 2×2×2 k-mesh): 6 to 21 s each on 16 vCPUs, summing to 35 s.", "Our DFT code, r²SCAN single point with band energies (7 atoms, 9×9×9 k-mesh, bands at 19 k-points): 3 s on 4 vCPUs (Intel Xeon)."]}}